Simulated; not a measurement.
{"formula": "CdTe", "space_group": "Fm-3m", "property": "orbital make-up of the electronic states", "method": {"name": "r²SCAN+rVV10, with Löwdin's projections of the states", "program": "our DFT code", "known_error": "In our tests on 61 crystals, our DFT code and VASP agreed within 0.05 eV on a centre and 1 point on a share nine times in ten, but another choice of orbitals often changes a share by 10 to 60% of itself, and typically moves a centre by 0.1 eV, or by 0.3 for an early metal's d and 0.7 for a metal's p."}, "notes": ["Our DFT code projects the states on free atoms' orbitals, made orthogonal by Löwdin's method, and our own script averages over energy, so counts and shares are approximate.", "A shell's centre is the mean energy of the middle 80% of its filled states, over all its element's atoms, and its marks are the means around their 10% and 90% points. Its count includes its share of the bonds, so a formally empty shell has one too.", "In our tests against measurement (in arXiv:1505.05245 and arXiv:2007.11150), r²SCAN put the d states of Zn and Cd 1.6 to 3.2 eV too high.", "Energies are from the Fermi level, and states are counted down to −17 eV. A shell may have gaps between its marks, so its centre is a mean and needn't be a level. Weight in a distant band can pull a mark far out, and the centre too.", "Densities of states are of both spins, and are converged to about 5%, except beside narrow peaks and in dips. Those at the Fermi level are averaged over about 0.1 eV, so beside a steep edge they take in its tail.", "The rest of the states lies in shells that aren't named, such as most elements' outer s, or in no orbital, as between the atoms. Most metals' empty p shells aren't projected on, so their neighbours' counts and shares take in part of that weight.", "These states are calculated without spin–orbit coupling, which would split Te 5p."], "structure": {"cell": {"a": 6.044}, "sites": [["Cd", "4a", 0, 0, 0], ["Te", "4b", 0.5, 0.5, 0.5]], "relaxed_in": "r²SCAN+rVV10", "starting_structure": "a calculated one from the Materials Project"}, "values": {"filled_shells": {"Cd 4d": {"electrons_per_atom": 10.0, "centre_eV": -8.61, "lower_mark_eV": -8.8, "upper_mark_eV": -8.4}, "Te 5s": {"electrons_per_atom": 1.9, "centre_eV": -10.88, "lower_mark_eV": -11.5, "upper_mark_eV": -7.2}, "Te 5p": {"electrons_per_atom": 5.0, "centre_eV": -2.23, "lower_mark_eV": -4.8, "upper_mark_eV": -0.4}}, "states_at_the_fermi_level_per_eV_per_atom": 0.42, "mean_states_per_eV_per_atom_in_ranges_from_the_fermi_level": {"−1.5 to 0 eV": 0.68, "−0.3 to 0 eV": 0.68, "0 to 0.3 eV": 0.15, "0 to 1.5 eV": 0.13}, "shares_at_the_fermi_level_percent": {"Te 5p": 87, "Cd 4d": 3, "Te 5s": 1, "the rest": 10}, "states_at_the_fermi_level_per_eV_per_atom_of_its_element": {"Cd 4d": 0.026, "Te 5s": 0.004, "Te 5p": 0.73}}, "ground_state": {"method": "r²SCAN+rVV10", "program": "our DFT code", "energy_above_hull_meV_per_atom": 119, "magnetic_order": "none"}, "notes_on_the_results": {"notes": ["Within 1.5 eV of the Fermi level the density of states, per eV and atom and averaged over about 0.1 eV, is highest (0.70) at −0.55 eV. Within 1.5 eV of the Fermi level it is lowest (0.074) at +0.25 eV.", "The remaining notes are on the crystal's structure and ground state.", "The crystal lies 119 meV per atom above another structure of this formula, a measured one (COD 9008840) in space group F-43m."]}, "run_times": {"this_property": ["Our DFT code, r²SCAN+rVV10 single point with density of states (2 atoms, 10×10×10 k-mesh, 19×19×19 k-mesh for the density of states): 10 s on 4 vCPUs (AMD EPYC)."]}}